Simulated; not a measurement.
{"material": "amorphous La₀.₇Lu₀.₃O₁.₅ on 4H-SiC", "family": "amorphous insulators on GaN and silicon carbide", "design": {"channel": "4H-SiC", "host": "La", "guest": "Lu", "share": 0.3, "nitrogen": 0}, "what": "one periodic stack of partly crystallised La₀.₇Lu₀.₃O₁.₅ and 4H-SiC(0001), with two interfaces", "formula": "La24Lu10C120H24O63Si120", "method": "Quenched from the melt with the learned potential PET-MAD, and partly relaxed in r²SCAN with the channel's inner planes held. The barriers use this stack's line-up, HSE06 edges for the channel, and dielectric-dependent PBE0 edges for the vibrating glass. The channel is two mirrored halves, whose backs are capped with hydrogen and face each other across a gap.", "check_against_measurements": {"summary": "Barriers for holes were compared with 18 photoemission values from three groups, mostly of simple oxides on GaN. A change of insulator within one group's values was 0.63 eV off, against 1.03 eV for predicting no change, but among the metal oxides alone it was hardly better than predicting no change. Barriers for electrons failed the same check (1.6 eV off, no better than no change), and oxynitrides, the interface's own dipole and the other properties are unchecked.", "properties": {"barrier for holes": {"bar": "missed, with an error in a change of 0.63 eV, where 0.5 was allowed and predicting no change gives 1.03", "least_change_taken_as_resolved": "0.65 eV"}}, "failed": {"barrier for electrons": "an error in a change of 1.63 eV, against a bar of 0.50 and 1.60 for predicting no change"}}, "known_limit": "Against 12 measured cases on GaN and SiC, ten of this method's conduction edges were within about 0.8 eV, as often high as low. MgO's was about 3 eV too low, and that of an oxide of Al and Ti 1.5 eV too high. So a change in the barrier for electrons between insulators was no better than predicting none.", "caveats": ["By our own rule, a cell is partly crystallised if its cations' strongest Bragg peak is over half a perfect crystal's. Glassy ones have 0.15 to 0.4 of it, and some lie between.", "The hybrid's gaps of these glasses can miss those of real films by about 2 eV either way. Silica's is 9.9 eV against a measured 8.9 (Afanas'ev and Stesmans, 2000), and MgO's barriers on GaN are 2.3 eV for holes and 0.1 for electrons, against a measured 1.2 and 2.8 (Supardan and colleagues, 2019)."], "quench_ps": 13.8, "partly_crystallised": true, "strongest_bragg_peak_of_the_cations": 0.631, "barriers_ev": {"electrons": 0.521, "holes": 1.539}, "r2scan_gap_at_one_k_point_ev": 1.288, "largest_force_left_ev_angstrom": 0.151, "structure_from_learned_potential": {"lattice_angstrom": [[9.228, 5.328, 0.0], [-9.228, 5.328, 0.0], [0.0, 0.0, 45.553]], "sites_fractional": [["Si", 0.9935, 0.5041, 0.6013], ["Si", 0.1657, 0.8346, 0.5971], ["Si", 0.006, 0.0026, 0.6015], ["Si", 0.1646, 0.3359, 0.6029], ["Si", 0.3303, 0.6678, 0.6036], ["Si", 0.3352, 0.169, 0.6024], ["Si", 0.5017, 0.5065, 0.6045], ["Si", 0.673, 0.8402, 0.6021], ["Si", 0.4953, 0.9966, 0.603], ["Si", 0.6665, 0.3398, 0.6032], ["Si", 0.8361, 0.6736, 0.6004], ["Si", 0.8332, 0.1695, 0.6042], ["C", 0.1657, 0.6667, 0.5875], ["C", 0.3345, 0.003, 0.5873], ["C", 0.1697, 0.1714, 0.5882], ["C", 0.333, 0.5024, 0.5893], ["C", 0.4998, 0.8334, 0.5888], ["C", 0.4998, 0.338, 0.5891], ["C", 0.6665, 0.6702, 0.5882], ["C", 0.8386, 0.0062, 0.5883], ["C", 0.6645, 0.168, 0.5899], ["C", 0.8297, 0.5029, 0.587], ["C", 0.0013, 0.837, 0.5858], ["C", 0.9979, 0.3363, 0.5888], ["Si", 0.1667, 0.6664, 0.5461], ["Si", 0.3337, 0.0006, 0.546], ["Si", 0.1674, 0.1679, 0.5467], ["Si", 0.3336, 0.5004, 0.5473], ["Si", 0.5, 0.8331, 0.547], ["Si", 0.5, 0.3346, 0.5471], ["Si", 0.6658, 0.6667, 0.5467], ["Si", 0.8343, 0.0015, 0.5468], ["Si", 0.6664, 0.1668, 0.5475], ["Si", 0.8321, 0.4999, 0.5461], ["Si", 0.0001, 0.8339, 0.5453], ["Si", 0.9993, 0.3333, 0.547], ["C", 0.1667, 0.5, 0.5326], ["C", 0.3333, 0.8333, 0.5326], ["C", 0.1667, 1.0, 0.5326], ["C", 0.3333, 0.3333, 0.5326], ["C", 0.5, 0.6667, 0.5326], ["C", 0.5, 0.1667, 0.5326], ["C", 0.6667, 0.5, 0.5326], ["C", 0.8333, 0.8333, 0.5326], ["C", 0.6667, 1.0, 0.5326], ["C", 0.8333, 0.3333, 0.5326], ["C", 0.0, 0.6667, 0.5326], ["C", 0.0, 0.1667, 0.5326], ["Si", 0.1667, 0.5, 0.491], ["Si", 0.3333, 0.8333, 0.491], ["Si", 0.1667, 1.0, 0.491], ["Si", 0.3333, 0.3333, 0.491], ["Si", 0.5, 0.6667, 0.491], ["Si", 0.5, 0.1667, 0.491], ["Si", 0.6667, 0.5, 0.491], ["Si", 0.8333, 0.8333, 0.491], ["Si", 0.6667, 1.0, 0.491], ["Si", 0.8333, 0.3333, 0.491], ["Si", 0.0, 0.6667, 0.491], ["Si", 0.0, 0.1667, 0.491], ["C", 0.1667, 0.6667, 0.4772], ["C", 0.3333, 0.0, 0.4772], ["C", 0.1667, 0.1667, 0.4772], ["C", 0.3333, 0.5, 0.4772], ["C", 0.5, 0.8333, 0.4772], ["C", 0.5, 0.3333, 0.4772], ["C", 0.6667, 0.6667, 0.4772], ["C", 0.8333, 0.0, 0.4772], ["C", 0.6667, 0.1667, 0.4772], ["C", 0.8333, 0.5, 0.4772], ["C", 0.0, 0.8333, 0.4772], ["C", 0.0, 0.3333, 0.4772], ["Si", 0.1667, 0.6667, 0.4358], ["Si", 0.3333, 0.0, 0.4358], ["Si", 0.1667, 0.1667, 0.4358], ["Si", 0.3333, 0.5, 0.4358], ["Si", 0.5, 0.8333, 0.4358], ["Si", 0.5, 0.3333, 0.4358], ["Si", 0.6667, 0.6667, 0.4358], ["Si", 0.8333, 0.0, 0.4358], ["Si", 0.6667, 0.1667, 0.4358], ["Si", 0.8333, 0.5, 0.4358], ["Si", 0.0, 0.8333, 0.4358], ["Si", 0.0, 0.3333, 0.4358], ["C", 1.0, 0.5, 0.4221], ["C", 0.1667, 0.8333, 0.4221], ["C", 0.0, 0.0, 0.4221], ["C", 0.1667, 0.3333, 0.4221], ["C", 0.3333, 0.6667, 0.4221], ["C", 0.3333, 0.1667, 0.4221], ["C", 0.5, 0.5, 0.4221], ["C", 0.6667, 0.8333, 0.4221], ["C", 0.5, 1.0, 0.4221], ["C", 0.6667, 0.3333, 0.4221], ["C", 0.8333, 0.6667, 0.4221], ["C", 0.8333, 0.1667, 0.4221], ["Si", 1.0, 0.5, 0.3805], ["Si", 0.1667, 0.8333, 0.3805], ["Si", 0.0, 0.0, 0.3805], ["Si", 0.1667, 0.3333, 0.3805], ["Si", 0.3333, 0.6667, 0.3805], ["Si", 0.3333, 0.1667, 0.3805], ["Si", 0.5, 0.5, 0.3805], ["Si", 0.6667, 0.8333, 0.3805], ["Si", 0.5, 1.0, 0.3805], ["Si", 0.6667, 0.3333, 0.3805], ["Si", 0.8333, 0.6667, 0.3805], ["Si", 0.8333, 0.1667, 0.3805], ["C", 0.1667, 0.6667, 0.3667], ["C", 0.3333, 0.0, 0.3667], ["C", 0.1667, 0.1667, 0.3667], ["C", 0.3333, 0.5, 0.3667], ["C", 0.5, 0.8333, 0.3667], ["C", 0.5, 0.3333, 0.3667], ["C", 0.6667, 0.6667, 0.3667], ["C", 0.8333, 0.0, 0.3667], ["C", 0.6667, 0.1667, 0.3667], ["C", 0.8333, 0.5, 0.3667], ["C", 0.0, 0.8333, 0.3667], ["C", 0.0, 0.3333, 0.3667], ["H", 0.1667, 0.6667, 0.3432], ["H", 0.3333, 0.0, 0.3432], ["H", 0.1667, 0.1667, 0.3432], ["H", 0.3333, 0.5, 0.3432], ["H", 0.5, 0.8333, 0.3432], ["H", 0.5, 0.3333, 0.3432], ["H", 0.6667, 0.6667, 0.3432], ["H", 0.8333, 0.0, 0.3432], ["H", 0.6667, 0.1667, 0.3432], ["H", 0.8333, 0.5, 0.3432], ["H", 0.0, 0.8333, 0.3432], ["H", 0.0, 0.3333, 0.3432], ["Si", 0.99, 0.4953, 0.9998], ["Si", 0.1621, 0.8287, 0.9994], ["Si", 0.0003, 0.0001, 0.9993], ["Si", 0.1644, 0.3358, 0.9993], ["Si", 0.3367, 0.6668, 0.9995], ["Si", 0.3319, 0.1624, 0.9996], ["Si", 0.4933, 0.494, 0.9999], ["Si", 0.6668, 0.8341, 0.0025], ["Si", 0.499, 0.9988, 0.0004], ["Si", 0.6639, 0.3312, 0.0003], ["Si", 0.8296, 0.667, 0.9996], ["Si", 0.8333, 0.1631, 0.9995], ["C", 0.1646, 0.6627, 0.0127], ["C", 0.3301, 0.9955, 0.0138], ["C", 0.1669, 0.1681, 0.0132], ["C", 0.3316, 0.4997, 0.0142], ["C", 0.4992, 0.8335, 0.0144], ["C", 0.4973, 0.3301, 0.0139], ["C", 0.6621, 0.6632, 0.0137], ["C", 0.8343, 0.9991, 0.0145], ["C", 0.666, 0.1654, 0.0139], ["C", 0.8279, 0.5, 0.0142], ["C", 0.9977, 0.8314, 0.0137], ["C", 0.9968, 0.332, 0.0137], ["Si", 0.1664, 0.6658, 0.0546], ["Si", 0.3325, 0.9992, 0.0551], ["Si", 0.1668, 0.1671, 0.0547], ["Si", 0.3328, 0.4998, 0.0552], ["Si", 0.5001, 0.8334, 0.0556], ["Si", 0.4994, 0.3327, 0.0552], ["Si", 0.666, 0.6662, 0.0553], ["Si", 0.8336, 0.9999, 0.0555], ["Si", 0.6667, 0.1666, 0.0551], ["Si", 0.8324, 0.5002, 0.0553], ["Si", 0.9997, 0.833, 0.055], ["Si", 0.9996, 0.3332, 0.055], ["C", 0.1667, 0.5, 0.069], ["C", 0.3333, 0.8333, 0.069], ["C", 0.1667, 1.0, 0.069], ["C", 0.3333, 0.3333, 0.069], ["C", 0.5, 0.6667, 0.069], ["C", 0.5, 0.1667, 0.069], ["C", 0.6667, 0.5, 0.069], ["C", 0.8333, 0.8333, 0.069], ["C", 0.6667, 1.0, 0.069], ["C", 0.8333, 0.3333, 0.069], ["C", 0.0, 0.6667, 0.069], ["C", 0.0, 0.1667, 0.069], ["Si", 0.1667, 0.5, 0.1105], ["Si", 0.3333, 0.8333, 0.1105], ["Si", 0.1667, 1.0, 0.1105], ["Si", 0.3333, 0.3333, 0.1105], ["Si", 0.5, 0.6667, 0.1105], ["Si", 0.5, 0.1667, 0.1105], ["Si", 0.6667, 0.5, 0.1105], ["Si", 0.8333, 0.8333, 0.1105], ["Si", 0.6667, 1.0, 0.1105], ["Si", 0.8333, 0.3333, 0.1105], ["Si", 0.0, 0.6667, 0.1105], ["Si", 0.0, 0.1667, 0.1105], ["C", 0.1667, 0.6667, 0.1244], ["C", 0.3333, 0.0, 0.1244], ["C", 0.1667, 0.1667, 0.1244], ["C", 0.3333, 0.5, 0.1244], ["C", 0.5, 0.8333, 0.1244], ["C", 0.5, 0.3333, 0.1244], ["C", 0.6667, 0.6667, 0.1244], ["C", 0.8333, 0.0, 0.1244], ["C", 0.6667, 0.1667, 0.1244], ["C", 0.8333, 0.5, 0.1244], ["C", 0.0, 0.8333, 0.1244], ["C", 0.0, 0.3333, 0.1244], ["Si", 0.1667, 0.6667, 0.1658], ["Si", 0.3333, 0.0, 0.1658], ["Si", 0.1667, 0.1667, 0.1658], ["Si", 0.3333, 0.5, 0.1658], ["Si", 0.5, 0.8333, 0.1658], ["Si", 0.5, 0.3333, 0.1658], ["Si", 0.6667, 0.6667, 0.1658], ["Si", 0.8333, 0.0, 0.1658], ["Si", 0.6667, 0.1667, 0.1658], ["Si", 0.8333, 0.5, 0.1658], ["Si", 0.0, 0.8333, 0.1658], ["Si", 0.0, 0.3333, 0.1658], ["C", 1.0, 0.5, 0.1795], ["C", 0.1667, 0.8333, 0.1795], ["C", 0.0, 0.0, 0.1795], ["C", 0.1667, 0.3333, 0.1795], ["C", 0.3333, 0.6667, 0.1795], ["C", 0.3333, 0.1667, 0.1795], ["C", 0.5, 0.5, 0.1795], ["C", 0.6667, 0.8333, 0.1795], ["C", 0.5, 1.0, 0.1795], ["C", 0.6667, 0.3333, 0.1795], ["C", 0.8333, 0.6667, 0.1795], ["C", 0.8333, 0.1667, 0.1795], ["Si", 1.0, 0.5, 0.2211], ["Si", 0.1667, 0.8333, 0.2211], ["Si", 0.0, 0.0, 0.2211], ["Si", 0.1667, 0.3333, 0.2211], ["Si", 0.3333, 0.6667, 0.2211], ["Si", 0.3333, 0.1667, 0.2211], ["Si", 0.5, 0.5, 0.2211], ["Si", 0.6667, 0.8333, 0.2211], ["Si", 0.5, 1.0, 0.2211], ["Si", 0.6667, 0.3333, 0.2211], ["Si", 0.8333, 0.6667, 0.2211], ["Si", 0.8333, 0.1667, 0.2211], ["C", 0.1667, 0.6667, 0.2349], ["C", 0.3333, 0.0, 0.2349], ["C", 0.1667, 0.1667, 0.2349], ["C", 0.3333, 0.5, 0.2349], ["C", 0.5, 0.8333, 0.2349], ["C", 0.5, 0.3333, 0.2349], ["C", 0.6667, 0.6667, 0.2349], ["C", 0.8333, 0.0, 0.2349], ["C", 0.6667, 0.1667, 0.2349], ["C", 0.8333, 0.5, 0.2349], ["C", 0.0, 0.8333, 0.2349], ["C", 0.0, 0.3333, 0.2349], ["H", 0.1667, 0.6667, 0.2584], ["H", 0.3333, 0.0, 0.2584], ["H", 0.1667, 0.1667, 0.2584], ["H", 0.3333, 0.5, 0.2584], ["H", 0.5, 0.8333, 0.2584], ["H", 0.5, 0.3333, 0.2584], ["H", 0.6667, 0.6667, 0.2584], ["H", 0.8333, 0.0, 0.2584], ["H", 0.6667, 0.1667, 0.2584], ["H", 0.8333, 0.5, 0.2584], ["H", 0.0, 0.8333, 0.2584], ["H", 0.0, 0.3333, 0.2584], ["La", 0.2849, 0.2887, 0.9301], ["La", 0.0972, 0.4802, 0.6721], ["O", 0.3756, 0.3328, 0.721], ["O", 0.0525, 0.4621, 0.758], ["O", 0.2636, 0.8056, 0.757], ["O", 0.0572, 0.694, 0.6926], ["O", 0.5038, 0.5152, 0.6407], ["La", 0.5246, 0.7426, 0.8005], ["O", 0.0011, 0.9987, 0.9643], ["O", 0.5108, 0.0866, 0.9061], ["O", 0.7866, 0.3304, 0.9057], ["O", 0.2634, 0.7917, 0.9031], ["O", 0.6203, 0.6371, 0.8354], ["O", 0.1934, 0.2452, 0.7669], ["O", 0.7534, 0.7506, 0.696], ["O", 0.6701, 0.3522, 0.6391], ["O", 0.2592, 0.6781, 0.8431], ["O", 0.1387, 0.0602, 0.6923], ["Lu", 0.8918, 0.2876, 0.7321], ["La", 0.7839, 0.866, 0.8633], ["O", 0.974, 0.6481, 0.911], ["La", 0.9383, 0.2731, 0.8715], ["La", 0.3806, 0.2884, 0.8029], ["O", 0.9707, 0.2619, 0.8154], ["O", 0.9977, 0.8185, 0.8531], ["La", 0.5248, 0.7362, 0.6726], ["O", 0.356, 0.6767, 0.9638], ["La", 0.5569, 0.2809, 0.8732], ["O", 0.6578, 0.9818, 0.6984], ["O", 0.9869, 0.0878, 0.8733], ["O", 0.9659, 0.49, 0.9646], ["O", 0.3464, 0.2942, 0.8602], ["O", 0.8154, 0.3731, 0.7009], ["La", 0.2491, 0.907, 0.803], ["La", 0.3729, 0.5267, 0.8611], ["O", 0.7865, 0.6244, 0.7662], ["O", 0.0291, 0.9419, 0.7569], ["O", 0.5711, 0.4551, 0.9087], ["La", 0.1549, 0.5749, 0.9329], ["La", 0.2925, 0.4729, 0.7427], ["O", 0.336, 0.1542, 0.9639], ["O", 0.3381, 0.1579, 0.6382], ["La", 0.8067, 0.5886, 0.8151], ["O", 0.9813, 0.5173, 0.6363], ["La", 0.2041, 0.9203, 0.6655], ["Lu", 0.7747, 0.4986, 0.9308], ["Lu", 0.1664, 0.0597, 0.8632], ["O", 0.3164, 0.6653, 0.6394], ["La", 0.774, 0.8093, 0.7442], ["La", 0.9032, 0.0304, 0.6735], ["La", 0.4561, 0.9051, 0.8677], ["O", 0.3152, 0.4978, 0.8055], ["Lu", 0.0074, 0.0908, 0.7914], ["O", 0.3951, 0.0436, 0.7027], ["La", 0.0285, 0.6759, 0.745], ["O", 0.0256, 0.2592, 0.7031], ["O", 0.4899, 0.9342, 0.8086], ["O", 0.1643, 0.0825, 0.8163], ["O", 0.8307, 0.1682, 0.6404], ["O", 0.0422, 0.6646, 0.7983], ["Lu", 0.992, 0.8526, 0.9325], ["O", 0.7112, 0.0709, 0.8583], ["Lu", 0.0794, 0.6878, 0.869], ["O", 0.7245, 0.1347, 0.7587], ["O", 0.319, 0.5406, 0.6945], ["O", 0.1573, 0.3343, 0.6389], ["La", 0.3194, 0.3151, 0.6722], ["O", 0.4848, 0.4862, 0.9644], ["O", 0.1688, 0.3518, 0.9639], ["O", 0.7805, 0.9222, 0.7988], ["O", 0.6892, 0.8547, 0.6375], ["O", 0.3544, 0.0376, 0.8507], ["O", 0.8554, 0.6971, 0.6352], ["O", 0.8299, 0.1504, 0.9644], ["O", 0.5171, 0.7252, 0.7512], ["O", 0.6651, 0.3268, 0.9643], ["La", 0.8014, 0.5672, 0.6739], ["Lu", 0.3282, 0.972, 0.9338], ["O", 0.3826, 0.1117, 0.7719], ["O", 0.9543, 0.4839, 0.8472], ["O", 0.5267, 0.7384, 0.888], ["La", 0.4891, 0.9651, 0.7394], ["La", 0.6276, 0.1585, 0.6707], ["La", 0.7055, 0.1551, 0.8081], ["O", 0.8002, 0.8052, 0.9107], ["O", 0.1554, 0.8231, 0.9634], ["O", 0.1884, 0.0351, 0.9113], ["O", 0.6278, 0.3342, 0.8224], ["La", 0.5881, 0.6953, 0.9346], ["O", 0.4999, 0.9991, 0.9646], ["O", 0.0253, 0.9967, 0.6367], ["O", 0.1919, 0.426, 0.8987], ["Lu", 0.6818, 0.1688, 0.9386], ["Lu", 0.102, 0.5004, 0.8081], ["Lu", 0.241, 0.1119, 0.7356], ["O", 0.4728, 0.9813, 0.6387], ["O", 0.8201, 0.671, 0.9635]]}, "structure_after_r2scan": {"lattice_angstrom": [[9.228, 5.328, 0.0], [-9.228, 5.328, 0.0], [0.0, 0.0, 45.553]], "sites_fractional": [["Si", 0.9929, 0.5004, 0.6011], ["Si", 0.1652, 0.8323, 0.5917], ["Si", 0.007, 0.0027, 0.6009], ["Si", 0.1663, 0.335, 0.6025], ["Si", 0.3335, 0.6673, 0.6035], ["Si", 0.3344, 0.168, 0.6021], ["Si", 0.5015, 0.5035, 0.6042], ["Si", 0.6735, 0.8381, 0.6017], ["Si", 0.4979, 0.9955, 0.6027], ["Si", 0.6664, 0.3364, 0.6032], ["Si", 0.8346, 0.6697, 0.6002], ["Si", 0.8357, 0.1668, 0.6036], ["C", 0.1663, 0.6652, 0.5877], ["C", 0.334, 0.0005, 0.5875], ["C", 0.1701, 0.1705, 0.5877], ["C", 0.3341, 0.5019, 0.589], ["C", 0.501, 0.8325, 0.5885], ["C", 0.5003, 0.3355, 0.589], ["C", 0.6666, 0.668, 0.588], ["C", 0.8389, 0.0035, 0.5879], ["C", 0.666, 0.1664, 0.5898], ["C", 0.8299, 0.5004, 0.587], ["C", 0.0006, 0.8348, 0.5856], ["C", 0.9992, 0.335, 0.5885], ["Si", 0.1668, 0.6654, 0.5455], ["Si", 0.3342, 0.0009, 0.5454], ["Si", 0.1675, 0.1684, 0.5466], ["Si", 0.3342, 0.5005, 0.5473], ["Si", 0.5006, 0.8328, 0.547], ["Si", 0.5, 0.3346, 0.5472], ["Si", 0.6655, 0.6659, 0.5468], ["Si", 0.8345, 0.0014, 0.5467], ["Si", 0.6671, 0.1665, 0.5475], ["Si", 0.8315, 0.4989, 0.5463], ["Si", 0.9992, 0.8336, 0.5447], ["Si", 0.9991, 0.3328, 0.547], ["C", 0.1667, 0.5, 0.5326], ["C", 0.3333, 0.8333, 0.5326], ["C", 0.1667, 1.0, 0.5326], ["C", 0.3333, 0.3333, 0.5326], ["C", 0.5, 0.6667, 0.5326], ["C", 0.5, 0.1667, 0.5326], ["C", 0.6667, 0.5, 0.5326], ["C", 0.8333, 0.8333, 0.5326], ["C", 0.6667, 1.0, 0.5326], ["C", 0.8333, 0.3333, 0.5326], ["C", 0.0, 0.6667, 0.5326], ["C", 0.0, 0.1667, 0.5326], ["Si", 0.1667, 0.5, 0.491], ["Si", 0.3333, 0.8333, 0.491], ["Si", 0.1667, 1.0, 0.491], ["Si", 0.3333, 0.3333, 0.491], ["Si", 0.5, 0.6667, 0.491], ["Si", 0.5, 0.1667, 0.491], ["Si", 0.6667, 0.5, 0.491], ["Si", 0.8333, 0.8333, 0.491], ["Si", 0.6667, 1.0, 0.491], ["Si", 0.8333, 0.3333, 0.491], ["Si", 0.0, 0.6667, 0.491], ["Si", 0.0, 0.1667, 0.491], ["C", 0.1667, 0.6667, 0.4772], ["C", 0.3333, 0.0, 0.4772], ["C", 0.1667, 0.1667, 0.4772], ["C", 0.3333, 0.5, 0.4772], ["C", 0.5, 0.8333, 0.4772], ["C", 0.5, 0.3333, 0.4772], ["C", 0.6667, 0.6667, 0.4772], ["C", 0.8333, 0.0, 0.4772], ["C", 0.6667, 0.1667, 0.4772], ["C", 0.8333, 0.5, 0.4772], ["C", 0.0, 0.8333, 0.4772], ["C", 0.0, 0.3333, 0.4772], ["Si", 0.1667, 0.6667, 0.4358], ["Si", 0.3333, 0.0, 0.4358], ["Si", 0.1667, 0.1667, 0.4358], ["Si", 0.3333, 0.5, 0.4358], ["Si", 0.5, 0.8333, 0.4358], ["Si", 0.5, 0.3333, 0.4358], ["Si", 0.6667, 0.6667, 0.4358], ["Si", 0.8333, 0.0, 0.4358], ["Si", 0.6667, 0.1667, 0.4358], ["Si", 0.8333, 0.5, 0.4358], ["Si", 0.0, 0.8333, 0.4358], ["Si", 0.0, 0.3333, 0.4358], ["C", 1.0, 0.5, 0.4221], ["C", 0.1667, 0.8333, 0.4221], ["C", 0.0, 0.0, 0.4221], ["C", 0.1667, 0.3333, 0.4221], ["C", 0.3333, 0.6667, 0.4221], ["C", 0.3333, 0.1667, 0.4221], ["C", 0.5, 0.5, 0.4221], ["C", 0.6667, 0.8333, 0.4221], ["C", 0.5, 1.0, 0.4221], ["C", 0.6667, 0.3333, 0.4221], ["C", 0.8333, 0.6667, 0.4221], ["C", 0.8333, 0.1667, 0.4221], ["Si", 1.0, 0.5, 0.3805], ["Si", 0.1667, 0.8333, 0.3805], ["Si", 0.0, 0.0, 0.3805], ["Si", 0.1667, 0.3333, 0.3805], ["Si", 0.3333, 0.6667, 0.3805], ["Si", 0.3333, 0.1667, 0.3805], ["Si", 0.5, 0.5, 0.3805], ["Si", 0.6667, 0.8333, 0.3805], ["Si", 0.5, 1.0, 0.3805], ["Si", 0.6667, 0.3333, 0.3805], ["Si", 0.8333, 0.6667, 0.3805], ["Si", 0.8333, 0.1667, 0.3805], ["C", 0.1667, 0.6667, 0.3667], ["C", 0.3333, 0.0, 0.3667], ["C", 0.1667, 0.1667, 0.3667], ["C", 0.3333, 0.5, 0.3667], ["C", 0.5, 0.8333, 0.3667], ["C", 0.5, 0.3333, 0.3667], ["C", 0.6667, 0.6667, 0.3667], ["C", 0.8333, 0.0, 0.3667], ["C", 0.6667, 0.1667, 0.3667], ["C", 0.8333, 0.5, 0.3667], ["C", 0.0, 0.8333, 0.3667], ["C", 0.0, 0.3333, 0.3667], ["H", 0.1667, 0.6667, 0.3432], ["H", 0.3333, 0.0, 0.3432], ["H", 0.1667, 0.1667, 0.3432], ["H", 0.3333, 0.5, 0.3432], ["H", 0.5, 0.8333, 0.3432], ["H", 0.5, 0.3333, 0.3432], ["H", 0.6667, 0.6667, 0.3432], ["H", 0.8333, 0.0, 0.3432], ["H", 0.6667, 0.1667, 0.3432], ["H", 0.8333, 0.5, 0.3432], ["H", 0.0, 0.8333, 0.3432], ["H", 0.0, 0.3333, 0.3432], ["Si", 0.9923, 0.4955, 0.9998], ["Si", 0.1648, 0.8282, 0.9992], ["Si", 0.0051, 0.0019, 0.9985], ["Si", 0.1646, 0.3378, 0.0001], ["Si", 0.3391, 0.6654, 0.9994], ["Si", 0.333, 0.1636, 0.9983], ["Si", 0.4917, 0.4904, 0.9991], ["Si", 0.6675, 0.8336, 0.0085], ["Si", 0.5006, 0.0002, 0.0005], ["Si", 0.6648, 0.3296, 0.0], ["Si", 0.8318, 0.6663, 0.9993], ["Si", 0.8346, 0.164, 0.9998], ["C", 0.167, 0.6626, 0.0126], ["C", 0.3314, 0.9966, 0.0133], ["C", 0.168, 0.1691, 0.0128], ["C", 0.3333, 0.4993, 0.0144], ["C", 0.5006, 0.8341, 0.0146], ["C", 0.4985, 0.3291, 0.0134], ["C", 0.6629, 0.6628, 0.013], ["C", 0.8369, 0.9987, 0.014], ["C", 0.6675, 0.1648, 0.014], ["C", 0.8291, 0.4997, 0.0138], ["C", 0.9995, 0.8321, 0.013], ["C", 0.9966, 0.3318, 0.0142], ["Si", 0.1665, 0.6653, 0.0545], ["Si", 0.3328, 0.9999, 0.0548], ["Si", 0.1675, 0.1672, 0.0545], ["Si", 0.3326, 0.4992, 0.0552], ["Si", 0.4993, 0.8335, 0.0563], ["Si", 0.4989, 0.3319, 0.0548], ["Si", 0.6658, 0.6651, 0.0558], ["Si", 0.8349, 0.0006, 0.0561], ["Si", 0.6669, 0.167, 0.0552], ["Si", 0.8328, 0.5, 0.0551], ["Si", 0.0005, 0.8332, 0.0547], ["Si", 0.9992, 0.3334, 0.0551], ["C", 0.1667, 0.5, 0.069], ["C", 0.3333, 0.8333, 0.069], ["C", 0.1667, 1.0, 0.069], ["C", 0.3333, 0.3333, 0.069], ["C", 0.5, 0.6667, 0.069], ["C", 0.5, 0.1667, 0.069], ["C", 0.6667, 0.5, 0.069], ["C", 0.8333, 0.8333, 0.069], ["C", 0.6667, 1.0, 0.069], ["C", 0.8333, 0.3333, 0.069], ["C", 0.0, 0.6667, 0.069], ["C", 0.0, 0.1667, 0.069], ["Si", 0.1667, 0.5, 0.1105], ["Si", 0.3333, 0.8333, 0.1105], ["Si", 0.1667, 1.0, 0.1105], ["Si", 0.3333, 0.3333, 0.1105], ["Si", 0.5, 0.6667, 0.1105], ["Si", 0.5, 0.1667, 0.1105], ["Si", 0.6667, 0.5, 0.1105], ["Si", 0.8333, 0.8333, 0.1105], ["Si", 0.6667, 1.0, 0.1105], ["Si", 0.8333, 0.3333, 0.1105], ["Si", 0.0, 0.6667, 0.1105], ["Si", 0.0, 0.1667, 0.1105], ["C", 0.1667, 0.6667, 0.1244], ["C", 0.3333, 0.0, 0.1244], ["C", 0.1667, 0.1667, 0.1244], ["C", 0.3333, 0.5, 0.1244], ["C", 0.5, 0.8333, 0.1244], ["C", 0.5, 0.3333, 0.1244], ["C", 0.6667, 0.6667, 0.1244], ["C", 0.8333, 0.0, 0.1244], ["C", 0.6667, 0.1667, 0.1244], ["C", 0.8333, 0.5, 0.1244], ["C", 0.0, 0.8333, 0.1244], ["C", 0.0, 0.3333, 0.1244], ["Si", 0.1667, 0.6667, 0.1658], ["Si", 0.3333, 0.0, 0.1658], ["Si", 0.1667, 0.1667, 0.1658], ["Si", 0.3333, 0.5, 0.1658], ["Si", 0.5, 0.8333, 0.1658], ["Si", 0.5, 0.3333, 0.1658], ["Si", 0.6667, 0.6667, 0.1658], ["Si", 0.8333, 0.0, 0.1658], ["Si", 0.6667, 0.1667, 0.1658], ["Si", 0.8333, 0.5, 0.1658], ["Si", 0.0, 0.8333, 0.1658], ["Si", 0.0, 0.3333, 0.1658], ["C", 1.0, 0.5, 0.1795], ["C", 0.1667, 0.8333, 0.1795], ["C", 0.0, 0.0, 0.1795], ["C", 0.1667, 0.3333, 0.1795], ["C", 0.3333, 0.6667, 0.1795], ["C", 0.3333, 0.1667, 0.1795], ["C", 0.5, 0.5, 0.1795], ["C", 0.6667, 0.8333, 0.1795], ["C", 0.5, 1.0, 0.1795], ["C", 0.6667, 0.3333, 0.1795], ["C", 0.8333, 0.6667, 0.1795], ["C", 0.8333, 0.1667, 0.1795], ["Si", 1.0, 0.5, 0.2211], ["Si", 0.1667, 0.8333, 0.2211], ["Si", 0.0, 0.0, 0.2211], ["Si", 0.1667, 0.3333, 0.2211], ["Si", 0.3333, 0.6667, 0.2211], ["Si", 0.3333, 0.1667, 0.2211], ["Si", 0.5, 0.5, 0.2211], ["Si", 0.6667, 0.8333, 0.2211], ["Si", 0.5, 1.0, 0.2211], ["Si", 0.6667, 0.3333, 0.2211], ["Si", 0.8333, 0.6667, 0.2211], ["Si", 0.8333, 0.1667, 0.2211], ["C", 0.1667, 0.6667, 0.2349], ["C", 0.3333, 0.0, 0.2349], ["C", 0.1667, 0.1667, 0.2349], ["C", 0.3333, 0.5, 0.2349], ["C", 0.5, 0.8333, 0.2349], ["C", 0.5, 0.3333, 0.2349], ["C", 0.6667, 0.6667, 0.2349], ["C", 0.8333, 0.0, 0.2349], ["C", 0.6667, 0.1667, 0.2349], ["C", 0.8333, 0.5, 0.2349], ["C", 0.0, 0.8333, 0.2349], ["C", 0.0, 0.3333, 0.2349], ["H", 0.1667, 0.6667, 0.2584], ["H", 0.3333, 0.0, 0.2584], ["H", 0.1667, 0.1667, 0.2584], ["H", 0.3333, 0.5, 0.2584], ["H", 0.5, 0.8333, 0.2584], ["H", 0.5, 0.3333, 0.2584], ["H", 0.6667, 0.6667, 0.2584], ["H", 0.8333, 0.0, 0.2584], ["H", 0.6667, 0.1667, 0.2584], ["H", 0.8333, 0.5, 0.2584], ["H", 0.0, 0.8333, 0.2584], ["H", 0.0, 0.3333, 0.2584], ["La", 0.1993, 0.2295, 0.9305], ["La", 0.1029, 0.4743, 0.6718], ["O", 0.38, 0.3154, 0.7207], ["O", 0.0726, 0.4618, 0.7559], ["O", 0.2461, 0.8635, 0.7496], ["O", 0.0667, 0.6849, 0.6907], ["O", 0.5025, 0.51, 0.6404], ["La", 0.5344, 0.7372, 0.802], ["O", 0.0133, 0.0087, 0.963], ["O", 0.5152, 0.0877, 0.9059], ["O", 0.799, 0.3232, 0.906], ["O", 0.2761, 0.7902, 0.9035], ["O", 0.6225, 0.6186, 0.8354], ["O", 0.205, 0.2399, 0.7678], ["O", 0.759, 0.737, 0.6955], ["O", 0.6715, 0.3454, 0.6392], ["O", 0.2719, 0.6879, 0.8414], ["O", 0.152, 0.0441, 0.6928], ["Lu", 0.9107, 0.2778, 0.7318], ["La", 0.794, 0.8673, 0.8619], ["O", 0.9859, 0.6498, 0.9111], ["La", 0.9412, 0.2703, 0.8694], ["La", 0.393, 0.2844, 0.8037], ["O", 0.9699, 0.2601, 0.8137], ["O", 0.0137, 0.815, 0.8512], ["La", 0.5304, 0.7214, 0.6721], ["O", 0.3672, 0.6802, 0.9641], ["La", 0.5713, 0.2904, 0.8737], ["O", 0.6714, 0.9698, 0.6991], ["O", 0.0051, 0.0942, 0.8743], ["O", 0.9706, 0.4913, 0.9644], ["O", 0.352, 0.2891, 0.8637], ["O", 0.8372, 0.3689, 0.701], ["La", 0.2552, 0.9035, 0.8021], ["La", 0.3759, 0.5184, 0.8608], ["O", 0.7955, 0.6245, 0.7652], ["O", 0.0149, 0.9551, 0.7551], ["O", 0.6201, 0.4833, 0.9067], ["La", 0.1675, 0.5766, 0.9338], ["La", 0.3059, 0.4615, 0.7428], ["O", 0.3307, 0.153, 0.9625], ["O", 0.3365, 0.1523, 0.6375], ["La", 0.8194, 0.5945, 0.8145], ["O", 0.9838, 0.5134, 0.6362], ["La", 0.2304, 0.9186, 0.6667], ["Lu", 0.796, 0.4919, 0.932], ["Lu", 0.1782, 0.0546, 0.8625], ["O", 0.3203, 0.6666, 0.6392], ["La", 0.7732, 0.8075, 0.7431], ["La", 0.9095, 0.0157, 0.6735], ["La", 0.4632, 0.905, 0.8683], ["O", 0.3211, 0.4934, 0.8063], ["Lu", 0.01, 0.0884, 0.7916], ["O", 0.4247, 0.0384, 0.6997], ["La", 0.0257, 0.6645, 0.7428], ["O", 0.0389, 0.2485, 0.7013], ["O", 0.4924, 0.9272, 0.8007], ["O", 0.1681, 0.0763, 0.816], ["O", 0.8379, 0.1619, 0.6397], ["O", 0.056, 0.6604, 0.7947], ["Lu", 0.9895, 0.8402, 0.9327], ["O", 0.7164, 0.0611, 0.8559], ["Lu", 0.0908, 0.6851, 0.8691], ["O", 0.7441, 0.1225, 0.7587], ["O", 0.3251, 0.5313, 0.6946], ["O", 0.1618, 0.3328, 0.6383], ["La", 0.3151, 0.301, 0.6726], ["O", 0.4854, 0.4827, 0.964], ["O", 0.1618, 0.3572, 0.9647], ["O", 0.7914, 0.9048, 0.8033], ["O", 0.6887, 0.8523, 0.6371], ["O", 0.3756, 0.0468, 0.8478], ["O", 0.8561, 0.694, 0.6348], ["O", 0.8352, 0.1457, 0.9647], ["O", 0.5136, 0.723, 0.7521], ["O", 0.6682, 0.3194, 0.9641], ["La", 0.8116, 0.5588, 0.6726], ["Lu", 0.3329, 0.9719, 0.9341], ["O", 0.4087, 0.1254, 0.7737], ["O", 0.9682, 0.4868, 0.8461], ["O", 0.5363, 0.7339, 0.8843], ["La", 0.4999, 0.9584, 0.7399], ["La", 0.6451, 0.1511, 0.6704], ["La", 0.7003, 0.1527, 0.8067], ["O", 0.8109, 0.8238, 0.9111], ["O", 0.1587, 0.8206, 0.9632], ["O", 0.1801, 0.0124, 0.9105], ["O", 0.6444, 0.3394, 0.8227], ["La", 0.5921, 0.6668, 0.9302], ["O", 0.5039, 0.9972, 0.9647], ["O", 0.0289, 0.9945, 0.6357], ["O", 0.1856, 0.4191, 0.8988], ["Lu", 0.686, 0.1614, 0.9386], ["Lu", 0.1097, 0.496, 0.807], ["Lu", 0.2436, 0.0925, 0.7377], ["O", 0.4754, 0.9826, 0.6381], ["O", 0.8202, 0.6691, 0.9631]]}, "definitions": "The barrier for holes is the channel's valence edge less the insulator's, and that for electrons is the insulator's conduction edge less the channel's. By our own rule, the glass's valence edge passes over one filled level for every 20 anions, which in oxides usually puts it 0.2 to 0.7 eV under the highest, and with nitrogen can put it further. Its conduction edge passes over up to as many empty levels that are spread over fewer than ten atoms.", "run_times": ["r²SCAN and HSE06 on the channel's crystal (8 atoms): 8 s on 16 vCPUs (Intel Xeon).", "melt, quench and vibrations of the glass with PET-MAD, 6 runs (90 atoms): 1,186 to 3,933 s each on 4 vCPUs (AMD EPYC).", "r²SCAN relaxation of the glass in the DFT code, 6 runs (90 atoms): 345 to 924 s each on 16 vCPUs (AMD EPYC, Intel Xeon).", "levels of the glass in the DFT code, once with HSE06 and twice with dielectric-dependent PBE0, 6 runs (90 atoms): 463 to 1,477 s each on 16 vCPUs (Intel Xeon).", "melt and quench of the insulator on the channel with PET-MAD, 10 runs (265 atoms): 1,082 to 1,375 s each on 16 vCPUs (AMD EPYC).", "r²SCAN relaxation of the stack in the DFT code, 10 runs (361 atoms): 305 to 690 s each on 16 vCPUs (Intel Xeon)."]}